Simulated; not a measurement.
{"formula": "MgFe2(PO4)2", "space_group": "C2/c", "property": "electric field gradients and quadrupole couplings", "method": {"name": "r²SCAN+U (U = 2.5 eV on Fe)", "program": "dft", "known_error": "In our tests on 74 crystals, none a known magnet or with a U, 83 quadrupole couplings lay typically 10% from the measured ones, but small ones can be far off, and in four salts with nearly degenerate d orbitals Fe's Mössbauer splittings were mostly 1.6 to 3 times too large."}, "notes": ["The gradients are for atoms at rest. Vzz is the tensor's principal value of largest size. A coupling is the size of eQVzz/h, for the isotope's tabulated quadrupole moment Q (Stone, IAEA, INDC(NDS)-0833, 2021). A site's number counts its element's sites in the structure's order.", "The gradients are those of the magnetic state, whose order, uneven filling of the orbitals or slight distortion can give a site a gradient or an asymmetry that the structure's symmetry forbids. Where it makes a site's atoms differ, the largest is given. An NQR line leaves out the hyperfine field of that order, which would split it.", "The remaining notes are on the crystal's structure and ground state.", "In our tests on oxides, the gap in r²SCAN with a U missed measured ones by 0.5 eV on average, and was about as often too wide as too narrow.", "r²SCAN+U can choose the wrong magnetic order, or give one to a crystal that really has none."], "caution": "Some of these results are doubtful; see the notes after them.", "values": {"sites": {"Mg": {"Vzz_1e21_V_per_m2": 0.87, "asymmetry": 0.46, "Vzz_axis": "at 61° to its shortest bond (to O)", "isotope": "25Mg", "quadrupole_coupling_size_MHz": 4.17, "highest_NQR_line_MHz": 1.2}, "Fe1": {"Vzz_1e21_V_per_m2": 14.1, "asymmetry": 0.97}, "Fe2": {"Vzz_1e21_V_per_m2": 14.5, "asymmetry": 0.92}, "Fe3": {"Vzz_1e21_V_per_m2": 12.9, "asymmetry": 0.57}, "P1": {"Vzz_1e21_V_per_m2": -2.26, "asymmetry": 0.31}, "P2": {"Vzz_1e21_V_per_m2": -3.05, "asymmetry": 0.28}, "O1": {"Vzz_1e21_V_per_m2": 8.7, "asymmetry": 0.67, "isotope": "17O", "quadrupole_coupling_size_MHz": 5.39, "highest_NQR_line_MHz": 1.5}, "O2": {"Vzz_1e21_V_per_m2": 8.09, "asymmetry": 0.55, "isotope": "17O", "quadrupole_coupling_size_MHz": 5.01, "highest_NQR_line_MHz": 1.43}, "O3": {"Vzz_1e21_V_per_m2": 8.34, "asymmetry": 0.32, "isotope": "17O", "quadrupole_coupling_size_MHz": 5.16, "highest_NQR_line_MHz": 1.52}, "O4": {"Vzz_1e21_V_per_m2": 8.83, "asymmetry": 0.49, "isotope": "17O", "quadrupole_coupling_size_MHz": 5.47, "highest_NQR_line_MHz": 1.57}, "O5": {"Vzz_1e21_V_per_m2": 9.1, "asymmetry": 0.66, "isotope": "17O", "quadrupole_coupling_size_MHz": 5.64, "highest_NQR_line_MHz": 1.58}, "O6": {"Vzz_1e21_V_per_m2": 9.39, "asymmetry": 0.17, "isotope": "17O", "quadrupole_coupling_size_MHz": 5.81, "highest_NQR_line_MHz": 1.73}, "O7": {"Vzz_1e21_V_per_m2": 9.04, "asymmetry": 0.07, "isotope": "17O", "quadrupole_coupling_size_MHz": 5.59, "highest_NQR_line_MHz": 1.68}, "O8": {"Vzz_1e21_V_per_m2": 8.7, "asymmetry": 0.45, "isotope": "17O", "quadrupole_coupling_size_MHz": 5.38, "highest_NQR_line_MHz": 1.56}}}, "structure": {"cell": {"a": 16.439, "b": 5.144, "c": 16.382, "beta": 120.41}, "sites": [["Mg", "8f", 0.1527, 0.2084, 0.1234], ["Fe", "4c", 0.25, 0.25, 0], ["Fe", "4e", 0, 0.0288, 0.25], ["Fe", "8f", 0.0941, 0.1949, 0.4652], ["P", "8f", 0.0236, 0.302, 0.6136], ["P", "8f", 0.2107, 0.2251, 0.3544], ["O", "8f", 0.032, 0.405, 0.0973], ["O", "8f", 0.0625, 0.242, 0.7172], ["O", "8f", 0.0821, 0.2218, 0.9495], ["O", "8f", 0.0816, 0.1427, 0.5805], ["O", "8f", 0.1149, 0.2171, 0.3527], ["O", "8f", 0.2006, 0.2532, 0.2592], ["O", "8f", 0.2336, 0.0436, 0.5787], ["O", "8f", 0.2328, 0.4752, 0.0946]], "relaxed_in": "r²SCAN+U (U = 2.5 eV on Fe)", "starting_structure": "a calculated one from the Materials Project"}, "ground_state": {"method": "r²SCAN+U", "program": "dft", "energy_above_hull_meV_per_atom": 42, "magnetic_order": "ferrimagnetic", "kind_of_order_is_decided_in_this_method": false}, "notes_on_the_results": {"notes": ["Where the asymmetry is near 1, Vzz's sign and axis say little.", "The remaining notes are on the crystal's structure and ground state.", "The magnetic order is undecided, since the lowest states are too close to rank with confidence.", "The electrons with a U may settle in several states, and this is the lowest that a search found in this cell."]}, "run_times": {"this_property": ["r²SCAN+U single point with electric field gradients (52 atoms, 80 k-points, spin-polarised): 1.8 min on 16 vCPUs (AMD EPYC)."]}}